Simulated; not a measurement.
{"formula": "SrZrO3", "space_group": "Pnma", "property": "the gap in a hybrid whose share of exact exchange follows the crystal's screening", "method": {"name": "a dielectric-dependent hybrid, starting from the crystal as relaxed in r²SCAN", "program": "dft", "run_in": "DD-r²SCANH with spin–orbit coupling", "in_general": "DD-r²SCANH is r²SCAN with a share 1/ε∞ of exact exchange at every range. Elements beyond Ni bring spin–orbit coupling, except beside some lanthanides. Zero-point motion, narrowing wide gaps by up to 1 eV, is omitted. Allowing for both, over 39 solids (Riemelmoser et al., 2026, Nat. Commun. 17, 8323) its mean error was 0.1 eV for gaps under 4.5 eV and 0.4 above. HSE06 rivals it only below 2 eV. The DFT code gives the permittivity and the levels, and our own scripts find the band edges among them.", "caveats": ["This hybrid has no fitted number, but its authors chose r²SCAN as its base by agreement with measured band gaps, and this crystal may have been among those compared."]}, "notes": ["The DFT code calculated the crystal as relaxed in r²SCAN, with no atom moved, in the dielectric-dependent hybrid DD-r²SCANH, which here is r²SCAN with 23.6% exact exchange at every range."], "structure": {"cell": {"a": 5.839, "b": 8.209, "c": 5.794}, "sites": [["Sr", "4c", 0.0303, 0.25, 0.4933], ["Zr", "4a", 0, 0, 0], ["O", "4c", 0.4814, 0.25, 0.5744], ["O", "8d", 0.2147, 0.5393, 0.7145]], "relaxed_in": "r²SCAN", "starting_structure": "a measured one from the Crystallography Open Database"}, "values": {"band_gap_by_DD-r²SCANH_in_eV": 6.34, "excess_of_the_least_direct_gap_over_the_band_gap_by_DD-r²SCANH_in_eV": 0.03, "electronic_permittivity_by_r²SCAN": 4.25}, "notes_on_the_results": {"notes": ["That share is the inverse of the electronic permittivity, which by perturbation theory in r²SCAN is 4.25, the mean of the principal values 4.23, 4.24 and 4.27.", "Band gap in DD-r²SCANH, with spin–orbit coupling: 6.34 eV, indirect, from the zone-boundary point k = (0.5, 0, 0.5) to Γ. The least direct gap is 6.36 eV, at Γ. Without the coupling the band gap is the same. The change that the coupling makes was found on a coarser k-mesh. Here k is in the reciprocal axes of the conventional cell."]}, "run_times": {"this_calculation": ["r²SCAN DFPT permittivity and Born charges with their ground state (20 atoms, 36 k-points, further k-points of its own for the field's response): 1.8 min on 4 vCPUs (Intel Xeon).", "r²SCAN-based global hybrid single point with band energies, 2 runs (20 atoms): 63 s (24 k-points, bands at 7 k-points) and 1.7 min (3×3×3 k-mesh, bands at 10 k-points) on 16 vCPUs (AMD EPYC).", "r²SCAN+SOC single point with band energies (20 atoms, 24 k-points, with a search for the band edges over many further k-points): 21 s on 16 vCPUs (AMD EPYC).", "r²SCAN-based global hybrid+SOC single point with band energies (20 atoms, 3×3×3 k-mesh, bands at 2 k-points): 7.4 min on 32 vCPUs (Intel Xeon).", "Together these used 4.9 vCPU-hours."]}}